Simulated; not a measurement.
{"formula": "Mn3Cr3Se8", "space_group": "R-3m", "property": "orbital make-up of the electronic states", "method": {"name": "r²SCAN, with Löwdin's projections of the states", "program": "our DFT code", "known_error": "In our tests on 61 crystals, our DFT code and VASP agreed within 0.05 eV on a centre and 1 point on a share nine times in ten, but another choice of orbitals often changes a share by 10 to 60% of itself, and typically moves a centre by 0.1 eV, or by 0.3 for an early metal's d and 0.7 for a metal's p."}, "notes": ["Our DFT code projects the states on free atoms' orbitals, made orthogonal by Löwdin's method, and our own script averages over energy, so counts and shares are approximate.", "A shell's centre is the mean energy of the middle 80% of its filled states, over all its element's atoms, and its marks are the means around their 10% and 90% points. Its count includes its share of the bonds, so a formally empty shell has one too.", "Energies are from the Fermi level, and states are counted down to −12 eV, or −17 for Cr 3d and Se 4p. A shell may have gaps between its marks, so its centre is a mean and needn't be a level. Weight in a distant band can pull a mark far out, and the centre too.", "Densities of states are of both spins, and are converged to about 5%, except beside narrow peaks and in dips. Those at the Fermi level are averaged over about 0.1 eV, so beside a steep edge they take in its tail.", "The rest of the states lies in shells that aren't named, such as most elements' outer s, or in no orbital, as between the atoms. Most metals' empty p shells aren't projected on, so their neighbours' counts and shares take in part of that weight.", "These states are calculated without spin–orbit coupling, which would split Se 4p.", "The remaining notes are on the crystal's structure and ground state.", "Without a U, r²SCAN can turn an insulating sulfide or selenide with moments into a metal, as r²SCAN did GaV₄S₈ in our tests, though most such metals had no gap in HSE06 either.", "r²SCAN can give a metal moments that are too large, or that the real one lacks, and can choose the wrong order."], "caution": "The crystal's structure or ground state is in some doubt; see the notes after the results.", "structure": {"cell": {"a": 7.555, "c": 18.559}, "sites": [["Mn", "3a", 0, 0, 0], ["Mn", "6c", 0, 0, 0.3752], ["Cr", "9d", 0.5, 0, 0.5], ["Se", "6c", 0, 0, 0.2394], ["Se", "18h", 0.1539, 0.8461, 0.0883]], "relaxed_in": "r²SCAN", "starting_structure": "a calculated one from the Alexandria database"}, "values": {"filled_shells": {"Mn 3d": {"electrons_per_atom": 5.3, "centre_eV": -3.75, "lower_mark_eV": -4.9, "upper_mark_eV": -2.1}, "Cr 3d": {"electrons_per_atom": 4.7, "centre_eV": -2.7, "lower_mark_eV": -5.1, "upper_mark_eV": -1.6}, "Se 4p": {"electrons_per_atom": 4.8, "centre_eV": -3.4, "lower_mark_eV": -5.4, "upper_mark_eV": -1.5}}, "states_at_the_fermi_level_per_eV_per_atom": 0.18, "mean_states_per_eV_per_atom_in_ranges_from_the_fermi_level": {"−1.5 to 0 eV": 0.26, "−0.3 to 0 eV": 0.13, "0 to 0.3 eV": 0.18, "0 to 1.5 eV": 0.42}, "shares_at_the_fermi_level_percent": {"Se 4p": 64, "Mn 3d": 23, "Cr 3d": 8, "the rest": 5}, "states_at_the_fermi_level_per_eV_per_atom_of_its_element": {"Mn 3d": 0.19, "Cr 3d": 0.067, "Se 4p": 0.2}}, "ground_state": {"method": "r²SCAN", "program": "our DFT code", "energy_above_hull_meV_per_atom": 13, "magnetic_order": "ferromagnetic"}, "notes_on_the_results": {"notes": ["Within 1.5 eV of the Fermi level the density of states, per eV and atom and averaged over about 0.1 eV, is highest (1.50) at the upper end of that range. Within 1.5 eV of the Fermi level it is lowest (0.089) at +0.45 eV.", "The remaining notes are on the crystal's structure and ground state.", "The Mn ions lie on a symmetry axis and, by a rough count from the net moment, may have their d level partly filled, and no run started from a Jahn–Teller distortion that alternates from ion to ion. So r²SCAN could have missed a gap that needs such a distortion, or an order of the orbitals or charges."]}, "run_times": {"this_property": ["Our DFT code, r²SCAN single point with density of states (14 atoms, 6×6×6 k-mesh, 11×11×11 k-mesh for the density of states, spin-polarised): 81 s on 16 vCPUs (AMD EPYC)."]}}